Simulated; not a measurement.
{"formula": "Sr4BiSbO", "space_group": "Cmcm", "property": "Bader charges", "method": {"name": "r²SCAN+rVV10, with Bader's analysis of the density", "program": "our DFT code", "known_error": "In our tests on over 100 crystals, our DFT code's and VASP's mean charges of an element differed by 0.01 e in the median, and by about 0.3 e at most, in perchlorates, where our DFT code's match a calculation with all the electrons."}, "notes": ["A Bader charge is not an oxidation state: in a salt it's usually smaller, and in an alloy it also counts how the atoms share the space.", "Our own script averages the atoms' charges, and gives any maximum of the density on a bond between two like atoms of a non-metal or metalloid to those atoms.", "The values leave out spin–orbit coupling.", "The remaining notes are on the crystal's structure and ground state.", "Without spin–orbit coupling, the gap in r²SCAN+rVV10 of a compound of Pb, Bi or Po can be far wider than the real one, as it is in PbTe and Bi₂Te₃.", "With spin–orbit coupling a gap in r²SCAN+rVV10 is usually too narrow, so it needn't be nearer the real one than the gap without."], "structure": {"cell": {"a": 7.036, "b": 17.355, "c": 7.04}, "sites": [["Sr", "4c", 0, 0.079, 0.25], ["Sr", "4c", 0, 0.4147, 0.25], ["Sr", "8d", 0.25, 0.25, 0], ["Bi", "4c", 0, 0.6101, 0.25], ["Sb", "4c", 0, 0.887, 0.25], ["O", "4c", 0, 0.2545, 0.25]], "relaxed_in": "r²SCAN+rVV10", "starting_structure": "a calculated one from the Alexandria database"}, "values": {"mean_charges_e": {"Sr": 1.41, "Bi": -2.02, "Sb": -2.07, "O": -1.55}, "mean_basin_volumes_Å3": {"Sr": 20.5, "Bi": 58.4, "Sb": 57.0, "O": 17.5}}, "ground_state": {"method": "r²SCAN+rVV10", "program": "our DFT code", "energy_above_hull_meV_per_atom": 1, "magnetic_order": "none"}, "run_times": {"this_property": ["Our DFT code, r²SCAN+rVV10 single point with Bader charges (14 atoms, 120 k-points): 16 s on 16 vCPUs (AMD EPYC)."]}}